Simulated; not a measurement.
{"material": "amorphous Ge₂₅Sb₁₆Se₅₉", "nominal_atomic_percent": {"Ge": 25.0, "Sb": 16.0, "Se": 59.0}, "how_its_cells_were_made": "A learned potential (a NEP) cooled 6 melts of about 100 atoms (starting temperature 1200 K) at 0.7 K/ps, under 0.3 GPa, and another, PET-MAD, annealed them. VASP, in r²SCAN+rVV10 without spin, then relaxed each glass's atoms and volume at 0 K. The melts were cooled under a load, which was chosen to bring six trial glasses near their measured densities. So fast a quench leaves more disorder than a real glass has, and the composition may really crystallise or unmix.", "cell": "Number 1 of 6. One cell's values scatter about the glass's.", "atoms_in_the_cell": {"Ge": 25, "Sb": 16, "Se": 59}, "structure": {"method": "A learned potential's quench, last relaxed in r²SCAN+rVV10 by our DFT code.", "cubic_cell_side_angstrom": 14.214, "positions_angstrom": {"Ge": [[13.98, 2.44, 4.86], [6.4, 1.24, 12.61], [13.13, 13.17, 13.99], [10.49, 13.17, 2.09], [12.37, 9.2, 3.96], [4.89, 11.51, 3.69], [9.45, 9.26, 8.75], [4.66, 12.44, 12.06], [1.02, 6.94, 6.11], [5.75, 7.39, 2.36], [14.12, 12.51, 10.68], [7.93, 4.53, 3.52], [1.23, 10.11, 3.92], [3.82, 12.69, 9.74], [6.46, 4.38, 0.19], [2.75, 4.89, 9.75], [1.49, 11.18, 12.35], [10.73, 10.52, 13.72], [0.08, 3.88, 13.04], [4.17, 6.95, 13.63], [2.85, 1.86, 6.73], [10.42, 7.98, 11.9], [11.28, 4.46, 11.88], [6.71, 6.76, 8.86], [2.35, 5.28, 4.7]], "Sb": [[2.38, 4.7, 1.54], [11.73, 5.36, 4.26], [7.04, 0.17, 2.48], [6.88, 3.34, 9.79], [11.78, 11.97, 7.64], [1.58, 11.45, 7.36], [10.45, 1.93, 3.98], [3.65, 8.42, 11.35], [10.32, 0.75, 10.0], [9.4, 6.78, 1.57], [3.08, 0.57, 3.24], [2.16, 1.36, 12.85], [7.73, 11.33, 5.86], [7.32, 12.48, 8.6], [13.55, 4.82, 8.95], [4.79, 5.39, 6.08]], "Se": [[11.16, 12.64, 12.76], [10.86, 3.32, 9.75], [2.26, 9.11, 5.87], [6.93, 13.18, 12.29], [1.22, 6.76, 8.57], [8.27, 2.56, 12.03], [8.13, 5.36, 7.76], [11.95, 3.19, 13.71], [13.27, 5.84, 11.4], [9.2, 4.15, 1.54], [4.22, 3.66, 7.99], [13.74, 10.42, 8.57], [2.85, 11.14, 2.5], [9.52, 9.45, 6.39], [9.47, 5.93, 12.61], [4.73, 7.4, 7.68], [6.52, 7.22, 14.15], [13.61, 11.34, 4.71], [4.93, 10.2, 12.81], [13.53, 3.86, 3.02], [12.24, 8.75, 13.25], [5.64, 9.87, 5.22], [3.29, 13.38, 13.78], [0.15, 11.25, 0.21], [0.56, 5.86, 0.2], [10.39, 10.78, 1.87], [4.8, 2.01, 11.08], [10.26, 11.32, 9.65], [9.02, 0.29, 0.81], [6.01, 5.57, 10.82], [8.86, 9.69, 12.51], [13.89, 0.42, 12.27], [5.2, 13.92, 8.28], [9.83, 13.59, 4.34], [8.69, 6.68, 4.2], [0.15, 8.47, 2.69], [1.67, 13.67, 9.38], [3.95, 4.51, 13.55], [5.68, 1.7, 0.68], [1.32, 2.1, 0.97], [1.12, 3.78, 6.33], [4.58, 13.44, 4.98], [0.82, 0.32, 4.61], [11.99, 2.01, 6.11], [3.31, 7.46, 1.62], [3.54, 10.48, 8.87], [5.69, 4.78, 2.66], [8.77, 0.32, 7.88], [12.63, 14.17, 1.86], [1.23, 8.76, 12.01], [8.24, 2.77, 5.09], [4.0, 2.57, 4.62], [11.01, 7.67, 9.59], [12.79, 7.19, 5.96], [6.38, 11.94, 1.86], [12.6, 14.1, 8.98], [1.03, 3.05, 9.71], [7.3, 8.96, 9.68], [11.92, 6.7, 2.06]]}}, "density": {"method": "The volume that VASP's r²SCAN+rVV10 gave after the learned potential's quench.", "known_error": "It was about 4% under the measured density in 32 chalcogenide glasses and films.", "g_per_cm3": 4.87}, "thermal_conductivity": {"method": "Calculated by the harmonic theory of Allen and Feldman, in r²SCAN+rVV10 without spin, by our plane-wave PAW DFT code. That relaxed the cell's atoms again at its volume, to 0.003 eV/Å, and found its force constants by perturbation theory, at 300 eV and Γ. They were interpolated to 4×4×4 wavevectors. The long-ranged forces of the Born charges are left out in this cell, where the filled and empty levels at that k-point, which may be a defect's, lie within 0.5 eV, and the levels there are smeared by 0.05 eV. A mode's diffusivity sums its couplings to the others by the heat flux, and we gave that sum's delta function a Gaussian's standard deviation of 0.37 meV, which is four spacings of the lower half of the modes. The modes have Bose–Einstein statistics, and the structure is frozen at every temperature. Anharmonicity, the long free paths of sound waves, any electrons' heat and a film's interfaces are left out.", "known_error": "It usually reads low, and it failed its check on changes. For about 35 chalcogenide glasses and films at room temperature, it gave a median of about 0.75 of the measured value, and 0.6 to 1.15 for eight in ten. Most bulk selenides read about 0.7, as did Ge₂Sb₂Te₅, the best-measured film, while one laboratory's films and two Te-rich glasses mostly read high. It followed the changes among bulk Ge–Ga–Se glasses, but among like tellurides it did worse than assuming none. Other temperatures are unchecked, and many such glasses soften or crystallise below 600 K.", "at_300_k_w_per_m_k": 0.163, "along_x_y_and_z_at_300_k_w_per_m_k": [0.178, 0.171, 0.14], "by_temperature_w_per_m_k": {"100 K": 0.149, "150 K": 0.157, "200 K": 0.16, "250 K": 0.162, "300 K": 0.163, "400 K": 0.164, "500 K": 0.165, "600 K": 0.165}}, "run_times": ["r²SCAN+rVV10 relaxation, perturbation theory and Allen–Feldman sums in our DFT code (100 atoms): 936 s on 16 vCPUs (AMD EPYC)."]}